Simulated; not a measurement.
{"formula": "CdIn2NpCl8", "space_group": "P2/m", "property": "band gap", "method": {"name": "HSE06, without phonons or spin–orbit coupling", "program": "our DFT code", "known_error": "We have no test on such magnets, and in our tests on four magnetic dioxides of actinides HSE06 missed the measured gap by 0.3 eV on average."}, "notes": ["Whether the gap is direct is judged in the zone of the magnetic cell, which is twice as large as the crystal's primitive cell and folds its bands.", "Spin–orbit coupling, which is left out, splits a partly filled f shell, and may change this gap markedly.", "The remaining notes are on the crystal's structure and ground state.", "A partly filled 5f shell has several states in r²SCAN, and a calculation can end in one that is up to 0.1 eV per atom above the lowest, with another gap and another ranking of the magnetic orders.", "The ground state's moments on neptunium are the spins alone, without the orbital moments that spin–orbit coupling brings. The real moments on neptunium, and their order, may be quite different, or they may vanish.", "r²SCAN puts the filled 5f levels of neptunium too high and the empty ones too low, so the real gap may be much wider than r²SCAN's, as it was by 1.5 to 2 eV in our tests of three dioxides.", "r²SCAN+rVV10 can choose the wrong magnetic order, or give one to a crystal that really has none."], "caution": "The crystal's structure or ground state is in some doubt; see the notes after the results.", "values": {"band_gap_eV": 1.76, "gap_type": "direct", "least_direct_gap_eV": 1.76, "band_gap_with_spin_orbit_eV": null}, "structure": {"cell": {"a": 6.209, "b": 8.097, "c": 7.237, "beta": 90.59}, "sites": [["Cd", "1a", 0, 0, 0], ["In", "2l", 0.5, 0.2329, 0.5], ["Np", "1b", 0, 0.5, 0], ["Cl", "2m", 0.1997, 0, 0.2945], ["Cl", "2n", 0.2104, 0.5, 0.3112], ["Cl", "4o", 0.2495, 0.263, 0.8738]], "relaxed_in": "r²SCAN+rVV10", "starting_structure": "a calculated one from the Alexandria database"}, "ground_state": {"method": "r²SCAN+rVV10", "program": "our DFT code", "energy_above_hull_meV_per_atom": 145, "band_gap_eV": 0.92, "band_gap_with_spin_orbit_eV": 0.9, "magnetic_order": "antiferromagnetic", "kind_of_order_is_decided_in_this_method": false}, "repeats": [{"of": "relaxation and ground state", "report": ["Where the record gives no value, any figure that this repeat has for it isn't a value either.", "VASP relaxed CdIn₂NpCl₈ again in r²SCAN+rVV10, from our DFT code's structure but with its own starting spins, with VASP's own PAW files and energies of the elements. Our DFT code's values are in brackets.", "It has space group P2/m, with a = 6.209 Å (6.209 Å), b = 8.108 Å (8.097 Å), c = 7.239 Å (7.237 Å), β = 90.59° (90.59°), and no atom shifted by more than 0.009 Å within the cell.", "Formation energy: −1.565 eV per atom (−1.558).", "Volume: 30.37 Å³ per atom (30.32).", "Gap in HSE06: 1.81 eV (1.76).", "Gap in r²SCAN+rVV10: 0.92 eV (0.92).", "Net moment: 3.00 μB per formula unit (0.00).", "Largest site moment: 2.89 μB (2.90).", "Magnetism: undecided, since the lowest states are too close to rank with confidence. One has opposed spins and no net moment, and the results here are for another, which is ferromagnetic, with a net moment of 3.00 μB per formula unit (μ₀M = 0.096 T). The moments within atomic spheres, whose radii are about 0.4 of each atom's shortest bond and so grow with it, are Np 2.89 μB.", "No state is clearly lower than this one, of those found from nine collinear starts. On the structure relaxed from parallel spins, rougher runs with fewer k-points give the states these energies in meV per Np, by the share of Np–Np pairs that are opposed: all at 6.21 Å, all at 7.24 Å and all at 8.11 Å, −0.6; all at 6.21 Å, none at 7.24 Å and none at 8.11 Å, −0.6; all at 6.21 Å, none at 7.24 Å and all at 8.11 Å, −0.5; none at 6.21 Å, all at 7.24 Å and none at 8.11 Å, −0.4; parallel, 0. With each relaxed and with the full k-points, the best other state lies 0.7 meV per Np lower. That is within these runs' error, and here parallel spins are shown. The gap depends on the order: in r²SCAN+rVV10 and on the same k-points, the other state, with opposed spins and no net moment, has a gap that is 0.07 eV wider. The list leaves out further states, from −0.4 up."], "run_times": {"this_calculation": ["The learned potential PET-OMat, finite-difference Hessian to precondition DFT's relaxation, 4 runs: from 8 s to 13 s (both of those: 12 atoms) on 4 vCPUs (AMD EPYC), summing to 41 s."]}}], "notes_on_the_results": {"notes": ["HSE06 with spin–orbit coupling isn't set up here for magnets. The change that the coupling makes in r²SCAN+rVV10 would leave a gap of 1.74 eV, but what it does to this partly filled shell there needn't hold in HSE06.", "The remaining notes are on the crystal's structure and ground state.", "The magnetic order is undecided, since the lowest states are too close to rank with confidence.", "The gap depends on the order: in r²SCAN+rVV10 and on the same k-points, another state, with a net moment of 3.0 μB per formula unit, has a gap that is 0.08 eV narrower."]}, "run_times": {"this_property": ["Our DFT code, HSE06 single point with band energies, 2 runs (24 atoms, 12 k-points, bands at 3 k-points, spin-polarised): 5.4 to 6.9 min each on 32 vCPUs (Intel Xeon).", "Our DFT code, PBEsol+U single point, with its SCF unconverged (24 atoms, 4 k-points, spin-polarised): 1.8 min on 4 vCPUs (Intel Xeon).", "Our DFT code, PBEsol+U single point, 2 runs (24 atoms, 4 k-points, spin-polarised): 26 s to 3.6 min each on 4 vCPUs (Intel Xeon).", "Our DFT code, PBEsol+U search for the lowest filling of the orbitals (24 atoms, 4 k-points, spin-polarised, light settings): 8.5 min on 4 vCPUs (Intel Xeon).", "Together these used 7.5 vCPU-hours."]}}